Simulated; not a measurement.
{"formula": "LiClO4", "space_group": "Pnma", "property": "relaxed structure and ground state", "method": {"name": "vdW-DF-cx", "program": "VASP 6.6.1", "in_general": "The crystal is relaxed with density functional theory in VASP, a plane-wave PAW code, using vdW-DF-cx, a nonlocal van der Waals functional, with spin. DFT starts from a learned potential's guess (PET-MAD or PET-OMat) where that lies near the starting structure, and from the starting structure too where the guess goes far. A few collinear magnetic orders are tried wherever a moment survives, and the relaxation keeps the starting symmetry unless such an order lowers it. All this is at 0 K, for perfectly ordered crystals, without zero-point energy, spin–orbit coupling or a Hubbard U. VASP gives the energies, forces and stresses, and our own optimiser moves the atoms and the cell, with the stress corrected for the finite cutoff."}, "values": {"volume_Å3_per_atom": 12.08, "density_g_per_cm3": 2.44, "formation_energy_eV_per_atom": -0.637, "band_gap_eV": 5.96, "least_direct_gap_eV": 6.01, "magnetic_order": "none"}, "structure": {"cell": {"a": 8.721, "b": 6.837, "c": 4.864}, "sites": [["Li", "4a", 0, 0, 0], ["Cl", "4c", 0.1829, 0.25, 0.467], ["O", "4c", 0.132, 0.25, 0.7532], ["O", "4c", 0.352, 0.25, 0.4547], ["O", "8d", 0.1282, 0.074, 0.3312]], "relaxed_in": "vdW-DF-cx", "starting_structure": "a measured one from the Crystallography Open Database", "before_relaxation": {"space_group": "Pnma", "cell": {"a": 8.657, "b": 6.913, "c": 4.832}, "sites": [["Li", "4a", 0, 0, 0], ["Cl", "4c", 0.1826, 0.25, 0.4581], ["O", "4c", 0.129, 0.25, 0.7395], ["O", "4c", 0.3499, 0.25, 0.4533], ["O", "8d", 0.1291, 0.0793, 0.3211]]}}, "measured": ["Measured at an unlisted temperature: a = 8.657 Å, b = 6.913 Å and c = 4.832 Å (Wickleder, Zeitschrift für anorganische und allgemeine Chemie 629, 1466, 2003; COD 1536552). The relaxed volume is 0.3% larger. In the measured cell, the relaxed fractional coordinates put every atom within 0.08 Å of its measured place."], "notes_on_the_results": {"notes": ["Relaxed LiClO₄: space group Pnma, 24 atoms in the primitive cell, 12.08 Å³ per atom, 2.44 g/cm³", "Neighbours: Li has 6 O (2 at 2.02, 2 at 2.15 and 2 at 2.38 Å) [LiO₆ octahedron, uneven bonds, angles 77 to 103°]. Cl has 4 O (2 at 1.45, 1 at 1.46 and 1 at 1.48 Å). O1 has 1 Cl at 1.46 Å and 2 Li at 2.38 Å. O2 has 1 Cl at 1.48 Å and 2 Li at 2.15 Å. O3 has 1 Cl at 1.45 Å and 1 Li at 2.02 Å. The shortest Li–Li distance is 3.42 Å.", "Formation energy: −0.637 eV per atom, from bcc Li (space group Im-3m), Cl₂ molecules and O₂ molecules.", "Magnetism: no moments survive from a start with parallel spins.", "Band gap (vdW-DF-cx): 5.96 eV, indirect, from the zone-boundary point k = (0, 0.5, 0) to Γ. The least direct gap is 6.01 eV, at Γ. Here k is in the reciprocal axes of the conventional cell."]}, "run_times": {"this_calculation": ["The learned potential PET-MAD, first guess at the structure, which DFT may not use (24 atoms): 15 s on 4 vCPUs (AMD EPYC).", "VASP, vdW-DF-cx single point, 2 runs (24 atoms): 51 s (24 k-points, spin-polarised, light settings) and 84 s (72 k-points) on 32 vCPUs.", "The learned potential PET-OMat, finite-difference Hessian to precondition DFT's relaxation (24 atoms): 14 s on 4 vCPUs (AMD EPYC).", "VASP, vdW-DF-cx relaxation (24 atoms, 24 k-points, 3 steps): 2.3 min on 32 vCPUs (AMD EPYC).", "VASP, vdW-DF-cx single point with band energies (24 atoms, 36 k-points, bands at 85 k-points): 2.8 min on 32 vCPUs (Intel Xeon).", "Together these used 4.0 vCPU-hours."]}}